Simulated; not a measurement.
{"formula": "WCoP", "space_group": "Pnma", "property": "dilute substitutional solute", "of": {"solute": "Ta"}, "method": {"name": "r²SCAN supercell, relaxed in a fixed cell and corrected for its strain", "program": "dft", "known_error": "In pure non-magnetic metals, plain r²SCAN missed 22 measured heats of solution by 0.13 eV on average and up to 0.5, 32 changes of volume by 0.6 Å³ and up to 3.8, with transition metals' the worst, and 18 bindings with a vacancy by 0.07 eV and up to 0.2, and all three heats at saturation were 0.3 to 0.7 eV too high; no compound was checked."}, "notes": ["One atom of Ta took the place of one of W or Co or P in a supercell of 72 atoms that repeats every 9.6 Å, and the atoms were relaxed in the fixed cell. Each of three unlike sites was calculated.", "The values leave out spin–orbit coupling.", "The remaining notes are on the crystal's structure and ground state.", "r²SCAN puts the magnetic metals Cr, Fe and Co too low in energy beside many of their compounds, so one that has been made can seem unstable, most of all where that element is among its competing phases."], "values": {"replaces": "W", "heat_of_solution_from_its_element_eV": -1.13, "chemical_potential_of_the_replaced_atom_for_that_heat_from_its_element_eV": 0.0, "heat_of_solution_at_saturation_eV": 0.19, "change_of_volume_Å3_per_solute_atom": 1.5}, "structure": {"cell": {"a": 5.751, "b": 3.732, "c": 6.679}, "sites": [["W", "4c", 0.0333, 0.25, 0.1682], ["Co", "4c", 0.1396, 0.25, 0.569], ["P", "4c", 0.2681, 0.25, 0.8786]], "relaxed_in": "r²SCAN", "starting_structure": "a calculated one from the Materials Project"}, "ground_state": {"method": "r²SCAN", "program": "dft", "energy_above_hull_meV_per_atom": 7, "magnetic_order": "none"}, "notes_on_the_results": {"notes": ["Its heat of solution on W is −1.13 eV, counted from bcc Ta (space group Im-3m), so dissolving it gives off heat. That is for the growth of the host that favours the solute most, with a chemical potential, counted from the element at 0 K, of 0.00 eV for W, in equilibrium with elemental W. The heat would be 1.67 eV on Co and 2.91 eV on P, in the growth that favours each. At saturation the heat on W is 0.19 eV, with chemical potentials, counted from the elements at 0 K, of −1.32 eV for Ta and 0.00 eV for W, in equilibrium with elemental W, solid Co₂P (structure by analogy), solid WCoP₂ from OQMD and solid Ta₂Co₁₂P₇ (structure by analogy). That heat depends on how stable solid Co₂P, solid WCoP₂ and solid Ta₂Co₁₂P₇ really are, for which only a predicted structure was used. The higher the heat at saturation, the less dissolves.", "With the Ta on W, relaxing moves the nearest atoms: 5 P by 0.03 Å outwards on average; 6 Co by under 0.01 Å on average. The Ta ends 0.05 Å off the site, and as nearest neighbours has 5 P at 2.47 to 2.62 Å, 6 Co at 2.72 to 2.78 Å and 2 W at 2.96 Å. By the cell's stress and the host's bulk modulus, each atom of Ta would swell the crystal by 1.5 Å³, or 13% of a mean atom's volume. The Ta has next to no moment.", "On Co the Ta would change the volume by +10.7 Å³, and has 4 P at 2.37 to 2.41 Å, 2 Co at 2.69 Å and 4 W at 2.71 to 2.77 Å. On P it would change the volume by +9.9 Å³, and has 4 Co at 2.33 to 2.44 Å and 5 W at 2.51 to 2.71 Å.", "No site between the atoms was calculated. Each cell was relaxed again after the Ta had been pushed 0.3 Å off its place, so that no symmetry could hold it. That gained no more than 0.02 eV. A lower form may still have been missed. Zero-point motion and the entropy of vibrations are left out."]}, "run_times": {"this_property": ["Choice of a supercell: 2 s on 16 vCPUs (AMD EPYC).", "r²SCAN single point, 9 runs: from 49 s (12 atoms, 1,080 k-points) to 7.7 min (72 atoms, 180 k-points) on 16 vCPUs (AMD EPYC), summing to 27 min.", "r²SCAN relaxation in a fixed cell, 9 runs (72 atoms, 18 k-points): from 59 s (4 steps) to 2.0 min (5 steps) on 16 vCPUs (AMD EPYC), summing to 13 min.", "Together these used 11 vCPU-hours.", "Its runs, timed or not, include those on the perfect crystal, but not any shared ones behind its elements' energies and its competing phases."]}}